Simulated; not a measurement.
{"formula": "Co3FeS4", "space_group": "P-43m", "property": "Bader charges", "method": {"name": "r²SCAN, with Bader's analysis of the density", "program": "our DFT code", "known_error": "In our tests on over 100 crystals, our DFT code's and VASP's mean charges of an element differed by 0.01 e in the median, and by about 0.3 e at most, in perchlorates, where our DFT code's match a calculation with all the electrons."}, "notes": ["A Bader charge is not an oxidation state: in a salt it's usually smaller, and in an alloy it also counts how the atoms share the space.", "Our own script averages the atoms' charges, and gives any maximum of the density on a bond between two like atoms of a non-metal or metalloid to those atoms.", "Electrons between the atoms, as in an electride, count as an atom's unless the density has a maximum there.", "The remaining notes are on the crystal's structure and ground state.", "Without a U, r²SCAN can turn an insulating sulfide or selenide with moments into a metal, as r²SCAN did GaV₄S₈ in our tests, though most such metals had no gap in HSE06 either.", "r²SCAN can give a metal moments that are too large, or that the real one lacks, and can choose the wrong order."], "structure": {"cell": {"a": 5.256}, "sites": [["Co", "3c", 0, 0.5, 0.5], ["Fe", "1b", 0.5, 0.5, 0.5], ["S", "4e", 0.2546, 0.2546, 0.2546]], "relaxed_in": "r²SCAN", "starting_structure": "a calculated one from the Alexandria database"}, "values": {"mean_charges_e": {"Co": 0.76, "Fe": 0.9, "S": -0.79}, "mean_basin_volumes_Å3": {"Co": 12.4, "Fe": 10.2, "S": 24.5}}, "ground_state": {"method": "r²SCAN", "program": "our DFT code", "energy_above_hull_meV_per_atom": 77, "magnetic_order": "ferrimagnetic"}, "run_times": {"this_property": ["Our DFT code, r²SCAN single point with Bader charges (8 atoms, 864 k-points, spin-polarised): 78 s on 4 vCPUs (AMD EPYC)."]}}